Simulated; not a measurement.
{"material": "A free film of polar orthorhombic (Pca2₁) ZrO2 with (100) faces, 6 layers of cations thick, at its crystal's own lattice, with 1 × (HF taken up) on each face of the cell", "series": ["A free film of polar orthorhombic (Pca2₁) ZrO2 with (100) faces, 6 layers of cations thick, at its crystal's own lattice, with both faces ended alike. What changes is the ending.", "A free film of a compound in the phase polar orthorhombic (Pca2₁) with (100) faces, 6 layers of cations thick, at its crystal's own lattice, with 1 × (HF taken up) on each face of the cell. What changes is the compound.", "A free film of ZrO2 with faces that come from the fluorite cube's {100}, 6 layers of cations thick, at its crystal's own lattice, with 1 × (HF taken up) on each face of the cell. What changes is the phase and its face.", "A free film of polar orthorhombic (Pca2₁) ZrO2 with (100) faces, 6 layers of cations thick, at its crystal's own lattice, with n × (HF taken up) on each face of the cell. What changes is the number n."], "method": "Plane-wave PAW DFT in VASP 6.6.1, with static nuclei and a 600 eV cutoff, on a neutral periodic film of Zr12O24F2H2 with 14 Å of vacuum and a dipole correction. It was cut from the crystal's r²SCAN+rVV10 structure (indexed on a cell of 5.273, 5.062 and 5.085 Å at 90.0°, 90.0° and 90.0°), with a face of 5.062 × 5.085 Å at 90.0°. Energies are on a 2×2 k-mesh that is shifted off Γ. Levels are on a 2×2 one with Γ, which can miss a band's edge, and so are HSE06's energies, as differences from r²SCAN+rVV10's. One-shot HSE06 is HSE06's energy and levels on r²SCAN+rVV10's orbitals, without self-consistency. There is no vibrational energy, substrate or electrode. The learned potential PET-MAD, with an electrostatic term of ours, relaxed 423 arrangements of a face on 1 cut of the crystal, with the inside held, and then 39 whole films. With its steps, r²SCAN+rVV10 relaxed 3 structures, and this is the lowest that keeps the phase. The others ended +0.08 and +0.17 eV from it. No larger cell was searched, and no other phase unless the film fell into it. Every atom was free, with no symmetry. The other functionals' values are single points on that structure and on its crystal's. By our own marks, a film keeps its phase if at most a twentieth of its middle layers' bonds break, as few are new, and as vectors they lie within 0.35 Å of the crystal's on average. A bond that moves by over 1.2 Å counts as broken.", "known_errors": ["We have no measured energy for this sort of ending.", "The crystals' ionisation energies in HSE06, one-shot or self-consistent, against 9 from photoemission on oxides and GaN: 7% off on average (our mark is 10%), and 3 are too large in size; the changes between them are 71% off (mark 50%), and 24 of 27 go the right way. This missed our marks.", "A search with twice the effort, from another seed, found a lower form, by over 0.02 J/m², in 3 of 34 films with an ending or moved ions that keep their phase. The largest gain was 0.09 J/m², or 8% of their mean surface energy.", "The records give the forms so found, but a film with no such start may have missed as much.", "With hydrogen on the faces, the levels depend on which of several nearly tied arrangements is lowest. In 33 of our first 94 watered films with several forms, those within 0.1 eV of each other differed by over 0.5 eV in the vacuum's step, and by up to 1.9 eV, or 30% of an ionisation energy.", "In PBEsol, Quantum ESPRESSO's energies for each area differ from VASP's by 1.1% on average, in 82 of our bare films.", "On average over the 319 of our bare ZrO2 films that had both, one-shot HSE06 differs from self-consistent HSE06 by 0.2% in the energy for each area, +0.05 eV (+0.6%) in the ionisation energy and +0.12 eV (+2.4%) in the gap."], "doubts": ["Some of these results are doubtful; see the notes after them."], "thickness_at_the_crystal's_density_nm": 1.58, "r²SCAN+rVV10_phase": "Of the 42 bonds that its middle has as cut, it has broken 0, and it has made 0 new. As vectors they lie 0.04 Å from the crystal's. The coordination there is 6.7. So it keeps its phase.", "energies": {"about": "The film's energy over that of its crystal and the gases, for the area of its two faces, so it's their mean. The cell takes up 2 HF, as free molecules at 0 K.", "surface_energy_J_per_m2": {"r²SCAN+rVV10": 0.221, "r²SCAN": 0.054, "PBEsol": 0.06, "LDA": 0.046, "one-shot HSE06": 0.056, "HSE06": 0.054, "spread_as_percent_of_the_main_value": 79}, "the_compound's_usual_phase": "monoclinic (P2₁/c)", "the_film's_energy_over_that_phase's_crystal_and_the_gases_meV_per_cation": {"r²SCAN+rVV10": 93.8, "r²SCAN": 64.4, "PBEsol": 68.2, "LDA": 52.3, "one-shot HSE06": 77.3, "HSE06": 77.0}, "its_own_crystal's_part_of_that_meV_per_cation": {"r²SCAN+rVV10": 34.8, "r²SCAN": 50.0, "PBEsol": 52.3, "LDA": 40.1, "one-shot HSE06": 62.4, "HSE06": 62.7}, "coverage": "3.89 × (HF taken up) per nm²", "energy_of_the_change_from_the_bare_film_eV": {"for": "each (HF taken up)", "r²SCAN+rVV10": -2.482, "r²SCAN": -2.331, "PBEsol": -2.244, "LDA": -2.717, "one-shot HSE06": -2.115, "HSE06": -2.12, "methods_agree_on_the_sign": "yes"}}, "r²SCAN+rVV10_stress": {"about": "The film's stress beyond its crystal's, as the mean of its two faces. It's positive where a face would shrink, and x is along the cell's first axis.", "surface_stress_N_per_m": {"xx": 0.05, "yy": -0.04, "xy": -1.93}}, "r²SCAN+rVV10_polarisation": {"cations'_mean_shift_against_the_anions_along_x_y_and_the_normal_A": {"in_the_crystal": [0.0, -0.289, 0.0], "in_the_film's_middle": [0.001, -0.278, 0.0]}, "about_that_shift": "The film's is the crystal's, plus the mean change in each middle cation's offset from the centre of the 8 anions that are its nearest in the unstrained crystal.", "that_shift_in_the_middle_along_the_crystal's_as_percent_of_it": 96}, "levels_eV": {"the_top's_vacuum_over_the_bottom's": {"r²SCAN+rVV10": 0.0, "r²SCAN": 0.0, "PBEsol": 0.0, "LDA": 0.0, "HSE06": 0.0}, "about_the_edges": "Against the vacuum beside each face. The film's own edges are its last filled and first empty levels, wherever in the film they lie. The crystal's edges are those of the bulk, placed by the mean potential at the middle layers' cations, so they leave out surface states and confinement.", "the_film's_own_edges": {"r²SCAN+rVV10": {"top": {"ionisation_energy": 7.98, "electron_affinity": 3.51}, "bottom": {"ionisation_energy": 7.98, "electron_affinity": 3.51}, "gap": 4.47}, "one-shot HSE06": {"top": {"ionisation_energy": 8.76, "electron_affinity": 3.04}, "bottom": {"ionisation_energy": 8.76, "electron_affinity": 3.04}, "gap": 5.72}, "HSE06": {"top": {"ionisation_energy": 8.77, "electron_affinity": 3.15}, "bottom": {"ionisation_energy": 8.76, "electron_affinity": 3.15}, "gap": 5.61}}, "the_crystal's_edges": {"r²SCAN+rVV10": {"top": {"ionisation_energy": 7.99, "electron_affinity": 3.61}, "bottom": {"ionisation_energy": 7.99, "electron_affinity": 3.61}, "gap": 4.38}, "one-shot HSE06": {"top": {"ionisation_energy": 8.74, "electron_affinity": 3.13}, "bottom": {"ionisation_energy": 8.74, "electron_affinity": 3.13}, "gap": 5.61}, "HSE06": {"top": {"ionisation_energy": 8.78, "electron_affinity": 3.27}, "bottom": {"ionisation_energy": 8.77, "electron_affinity": 3.27}, "gap": 5.51}}, "change_in_the_crystal's_ionisation_energy_from_the_bare_film_as_the_faces'_mean": {"r²SCAN+rVV10": 0.21, "one-shot HSE06": 0.21, "HSE06": 0.24, "methods_agree_on_the_sign": "yes"}}, "r²SCAN+rVV10_structure": {"about": "Coordinations are Hoppe's effective ones, with their weighted bond lengths. An anion's charge is Bader's, with its hydrogens'. A face's anions are those down to 1.2 Å under its outer layer of cations.", "space_group_within_0.05_A": "Pc", "its_cut_leaves_two_like_faces": true, "the_crystal": {"coordination": 6.8, "bond_A": 2.148, "bader_charge_e": 2.68, "anions": ["4 O on 3 cations at 2.12 Å, -1.33 e", "4 O on 4 cations at 2.19 Å, -1.35 e"]}, "layers_of_cations_from_the_top": {"coordination": [6.1, 6.6, 6.7, 6.7, 6.6, 6.1], "bond_A": [2.111, 2.141, 2.145, 2.145, 2.141, 2.111], "bader_charge_e": [2.68, 2.68, 2.68, 2.68, 2.68, 2.68]}, "spacings_between_them_A": [2.648, 2.644, 2.643, 2.644, 2.648], "their_changes_from_the_crystal's_percent": [0.4, 0.3, 0.2, 0.3, 0.4], "each_face's_anions_and_any_foreign_ones_inside": {"top": ["1 F on 2 cations at 2.13 Å, -0.76 e", "1 O on 2 cations at 1.99 Å, -1.22 e", "1 O on 3 cations at 2.15 Å, -1.35 e", "1 OH on 2 cations at 2.17 Å, -0.69 e"], "bottom": ["1 F on 2 cations at 2.13 Å, -0.76 e", "1 O on 2 cations at 1.99 Å, -1.22 e", "1 O on 3 cations at 2.15 Å, -1.35 e", "1 OH on 2 cations at 2.17 Å, -0.69 e"]}, "cell_A": [[5.062, 0.0, 0.0], [0.0, 5.085, 0.0], [0.0, 0.0, 29.6]], "fractional_positions": {"F": "0.5640 0.4616 0.7641; 0.5632 0.9613 0.2359", "H": "0.1881 0.7181 0.7632; 0.1874 0.2178 0.2368", "O": "0.4399 0.9584 0.7580; 0.0543 0.5923 0.7523; 0.9244 0.1058 0.7054; 0.4570 0.5093 0.6810; 0.4700 0.0092 0.6720; 0.9337 0.6076 0.6599; 0.0668 0.1092 0.6112; 0.5377 0.4994 0.5930; 0.5336 0.9999 0.5845; 0.0658 0.6069 0.5691; 0.9319 0.1072 0.5209; 0.4620 0.4998 0.5041; 0.4620 0.9998 0.4959; 0.9318 0.6071 0.4792; 0.0656 0.1068 0.4309; 0.5334 0.4998 0.4155; 0.5374 0.9993 0.4071; 0.0664 0.6091 0.3888; 0.9332 0.1074 0.3402; 0.4694 0.5090 0.3280; 0.4565 0.0090 0.3190; 0.9238 0.6056 0.2946; 0.0536 0.0920 0.2477; 0.4392 0.4581 0.2420", "Zr": "0.2735 0.2530 0.7262; 0.7097 0.7593 0.7207; 0.7376 0.2589 0.6396; 0.2645 0.7493 0.6284; 0.2664 0.2485 0.5501; 0.7320 0.7492 0.5392; 0.7318 0.2492 0.4608; 0.2664 0.7485 0.4499; 0.2641 0.2491 0.3716; 0.7373 0.7586 0.3605; 0.7090 0.2590 0.2793; 0.2730 0.7528 0.2739"}}, "notes_on_the_results": {"doubts": ["The bare film that its change counts from is only metastable, 0.03 J/m² over one that has left the phase, in r²SCAN+rVV10."]}, "run_times": ["a crystal's r²SCAN+rVV10 relaxation in VASP, with steps from PET-MAD, 2 runs (12 atoms): 274 to 1,361 s each on 16 vCPUs (AMD EPYC).", "a search of the faces with the learned potential PET-MAD, 5 runs (36 to 40 atoms): 157 to 229 s each on 16 vCPUs (AMD EPYC, Intel Xeon).", "a film's r²SCAN+rVV10 relaxation in VASP, with steps from PET-MAD, 5 runs (36 to 40 atoms): 494 to 1,897 s each on 16 vCPUs (AMD EPYC).", "relaxations with the learned potential PET-MAD, 3 runs (36 to 40 atoms): 32 to 49 s each on 8 vCPUs (AMD EPYC, Intel Xeon).", "a film's single points in VASP, in r²SCAN+rVV10, r²SCAN, PBEsol and the LDA, with Bader's charges by critic2, 2 runs (36 to 40 atoms): 513 to 573 s each on 16 vCPUs (AMD EPYC, Intel Xeon).", "a film's one-shot HSE06 single point in VASP, after one in r²SCAN+rVV10, 2 runs (36 to 40 atoms): 331 to 441 s each on 16 vCPUs (AMD EPYC, Intel Xeon).", "a film's HSE06 single point in VASP, after one in r²SCAN+rVV10, 2 runs (36 to 40 atoms): 2,186 to 2,586 s each on 32 vCPUs (Intel Xeon).", "a crystal's single points in VASP, in r²SCAN+rVV10, r²SCAN, PBEsol and the LDA, with Bader's charges by critic2 (12 atoms): 202 s on 8 vCPUs (AMD EPYC).", "a crystal's one-shot HSE06 single point in VASP, after one in r²SCAN+rVV10, 3 runs (12 atoms): 118 to 197 s each on 8 vCPUs (AMD EPYC).", "a crystal's HSE06 single point in VASP, after one in r²SCAN+rVV10 (12 atoms): 620 s on 16 vCPUs (AMD EPYC).", "a crystal's single points in VASP, in r²SCAN+rVV10, r²SCAN, PBEsol and the LDA, with Bader's charges by critic2, 2 runs (12 atoms): 179 to 240 s each on 16 vCPUs (AMD EPYC).", "a crystal's HSE06 single point in VASP, after one in r²SCAN+rVV10, 2 runs (12 atoms): 1,148 to 1,197 s each on 32 vCPUs (AMD EPYC).", "a molecule's r²SCAN+rVV10 relaxation in VASP, and its single points in the other functionals (2 atoms): 496 s on 16 vCPUs (AMD EPYC)."]}